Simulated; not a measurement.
{"fragment": "HCOO", "formula": "CHO2", "covered_by": "chd*, 2 in the cell, or 1.2 a nm²", "abbreviations": {"chd": "1,3-cyclohexadiene, C6H8"}, "face": "Ru(10-15)", "about": "Part of a network of reactions for the thermal atomic layer deposition of Ru on itself. The slab was cut from the crystal at rev-vdW-DF2's lattice (a = 2.711, c = 4.276 Å), and is 7.2 Å thick, with its lowest 50% of atoms held. It has narrow (0001) terraces, between steps of both close-packed sorts. In rev-vdW-DF2's tests of this slab with Cl, CO and an adatom, a finer k-mesh than the energies' moved an energy of adsorption by up to 0.01 eV (0.6%), a wider cell (where the site was the same) by 0.01 eV (0.6%), and more held layers by 0.13 eV (7.0%), where the percentages are of those energies' mean size.", "method": "Plane-wave PAW DFT in our DFT code. rev-vdW-DF2 made the structures and vibrations, from starts that learned potentials proposed, and r²SCAN+rVV10, optB88-vdW and RPBE are single points on those structures. optB88-vdW is close kin to rev-vdW-DF2, so their agreement shows little. RPBE has no dispersion, so it binds large fragments too weakly, to the slab and to each other. A star marks what is adsorbed. Energies are electronic, with no zero-point energy unless they say so. PET-MAD ran with D3 dispersion. The slab is Ru100, with its lowest 50 atoms held, in a cell of 1.69 nm² by 25 Å, with a dipole correction. Its k-mesh is 2×2 shifted for structures and 2×2 shifted for energies, which are extrapolated from a Gaussian smearing of 0.2 eV. Each energy had a search for lower electronic states. rev-vdW-DF2's also tested for a magnet, and the other methods have spin only where it found one. In a bond or a structure the slab's atoms are marked (s) and the layer's (l), and z is from the slab's highest atom under the layer alone. Atoms count as bonded within 1.22 times the sum of their covalent radii plus 0.1 Å, and hollows of different stacking aren't told apart. Wavenumbers are with the slab held still, so by the reduced mass the stretch of a bond to one of its atoms is too low, by up to about half where that atom is much the lighter. The layer is held still too, so the stretch of a heavy atom's bond to one of its light atoms can be several times too low. The layer's copies are spectators, and whatever the equation names is added to them. Every structure has that same count, which stay whole on the slab but are arranged anew, and its energy is taken against the layer alone, as its own search arranged it, which needn't be the lowest way. What is added can squeeze the spectators into the rest of a small cell, which can cost more than on a wide face at this coverage. Only a metal atom that is added, bare or in a complex, may bond to spectators, and not if one of its ligands is their like. Any other bond to one counts as another species, and so as another step. Whether such a layer would form, or last at a process's temperature, isn't tested here.", "the_layer_alone_in_rev-vdW-DF2": {"copies_by_their_bonds": {"C to 1 Ru (×4)": 2}}, "known_errors": ["Against 9 binding energies of H, O and small molecules on Ru, Rh and Ir, derived from measurements, the mean absolute error was 0.33 eV (29% of the mean size) in rev-vdW-DF2, 0.49 (43%) in r²SCAN+rVV10, 0.33 (29%) in optB88-vdW and 0.29 (25%) in RPBE. In rev-vdW-DF2, all of them were too strong. RPBE's error is mostly that of NH₃ and two alkanes, which it binds too weakly or not at all. In rev-vdW-DF2, 7 differences between them of over 0.2 eV (0.61 on average) were 25% off, and 100% had the right sign. So rev-vdW-DF2 missed our pass mark (0.2 eV and 25%, with differences under 50% off and 85% right in sign). Trends between faces are barely tested. No measured case had a halogen, a precursor or a large ligand, or was on Mo or a compound.", "That check is of clean faces. Among spectators only two values were checked, water's binding among O on Ru and CO's barrier to burning among O on Rh (with 0.44 of a layer, against the measured 0.5), and the mean absolute error was 0.18 eV (20% of the mean size) in rev-vdW-DF2, 0.33 (37%) in r²SCAN+rVV10, 0.18 (21%) in optB88-vdW and 0.27 (30%) in RPBE. These are too few for a pass.", "A lower arrangement may exist. A fragment that is no step's reactant has seldom had such a start.", "Of 161 random states and tops on covered faces, a search twice as long from another seed found one lower by over 0.1 eV for 29 (18%), by 1.12 eV at most, and only a higher one for 25. It found one for 1 of the 2 that had none.", "In 14 random cases with no spin in the narrower cells, VASP's r²SCAN+rVV10 gave the saddles' heights over their two ends within 0.008 eV of this program's on average (1.0% of their mean size), and 0.04 eV at worst."], "search": "The learned potential PET-MAD relaxed 66 starts, and then 32 changes to the lowest. Some were set aside, as it bonded to a spectator (3 starts). Another learned potential relaxed the lowest again. DFT relaxed 4 of the proposed structures.", "reaction": "2 H2O(g) + CH4(g) → HCOO* + 3.5 H2(g)", "its_energy_eV": {"covered": {"rev-vdW-DF2": 0.21, "r²SCAN+rVV10": 0.3, "optB88-vdW": 0.05, "RPBE": 0.99, "range": "0.94 eV, 243% of their mean size (0.25 eV without RPBE)", "signs": "agree"}, "clean": {"rev-vdW-DF2": 0.05, "r²SCAN+rVV10": 0.09, "optB88-vdW": -0.08, "RPBE": 0.8}}, "rise_from_the_clean_face_eV": {"rev-vdW-DF2": 0.16, "r²SCAN+rVV10": 0.21, "optB88-vdW": 0.13, "RPBE": 0.19, "range": "0.08 eV, 46% of their mean size (0.08 eV without RPBE)", "signs": "agree"}, "in_rev-vdW-DF2": {"bonded": "O to 1 Ru (×2)", "bonded_on_the_clean_face": "O to 1 Ru (×2)", "bonds_to_the_slab_Å": {"O1–Ru(s)": [2.09], "O4–Ru(s)": [2.09]}, "own_bonds_Å": {"O1–C2": 1.27, "C2–H3": 1.11, "C2–O4": 1.27}, "bader_charge_e": -0.62, "bader_charges_e": {"O1": -1.13, "C2": 1.57, "H3": 0.07, "O4": -1.13}, "work_function_eV": {"the_layer_alone": 4.21, "with_it": 4.15}, "wavenumbers_cm-1": "51 106 134 299 319 344 732 960 1292 1328 1477 2941", "to_the_nearest_spectators_Å": ["C2–H(l) 3.35", "C2–H(l) 4.02"], "structure_Å": "O1 0.00 0.00 2.11; C2 -0.55 0.99 2.68; H3 -0.55 0.99 3.79; O4 -1.11 1.98 2.12; Ru(s) 0.13 -0.20 0.04; Ru(s) -1.18 2.22 0.05; H(l) -3.19 -1.03 2.30; H(l) 3.28 2.22 2.87"}, "notes": ["Some of the clean face's values are from a cell of another width."], "run_times": ["a search for a fragment's layers with the learned potential PET-MAD (198 atoms): 7,000 s on 16 vCPUs (AMD EPYC).", "anneals by molecular dynamics, and relaxations with a learned potential, and not DFT (128 atoms): 88 s on one shared H100.", "relaxations with a learned potential, and not DFT, 2 runs (128 to 132 atoms): 1 to 2 s each on one shared H100.", "rev-vdW-DF2 relaxation of a slab in our DFT code, 8 runs (128 to 132 atoms): 254 to 761 s each on 16 vCPUs (AMD EPYC, Intel Xeon).", "rev-vdW-DF2 single point on a slab in our DFT code, with a search for lower electronic states, 3 runs (128 to 132 atoms): 129 to 676 s each on 16 vCPUs (AMD EPYC, Intel Xeon).", "a search for a fragment's poses with the learned potential PET-MAD (104 atoms): 633 s on 16 vCPUs (Intel Xeon).", "a search for a fragment's poses among spectators with the learned potential PET-MAD (132 atoms): 643 s on 16 vCPUs (AMD EPYC).", "r²SCAN+rVV10 single point on a slab in our DFT code, with a search for lower electronic states, 2 runs (128 to 132 atoms): 284 to 402 s each on 16 vCPUs (AMD EPYC).", "optB88-vdW single point on a slab in our DFT code, with a search for lower electronic states, 2 runs (128 to 132 atoms): 73 to 104 s each on 16 vCPUs (AMD EPYC).", "RPBE single point on a slab in our DFT code, with a search for lower electronic states, 2 runs (128 to 132 atoms): 68 to 81 s each on 16 vCPUs (AMD EPYC, Intel Xeon).", "rev-vdW-DF2 force constants of an adsorbate by finite differences in our DFT code (132 atoms): 1,287 s on 16 vCPUs (Intel Xeon)."]}